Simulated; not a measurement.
{"material": "amorphous Ta₀.₈Nb₀.₂O₂.₅ on GaN", "family": "amorphous insulators on GaN and silicon carbide", "design": {"channel": "GaN", "host": "Ta", "guest": "Nb", "share": 0.2, "nitrogen": 0}, "what": "one cell of amorphous Ta₀.₈Nb₀.₂O₂.₅", "formula": "Nb6Ta24O75", "method": "Quenched from the melt with the learned potential PET-MAD, which also gave the vibrations, and relaxed with its cell in r²SCAN (our DFT code). The gap with vibrations is from one snapshot, so its difference from the gap at rest is noisy. A gap is at Γ. It passes over one filled level for every 20 anions, and up to as many empty ones that are spread over fewer than ten atoms. The optical permittivity is from r²SCAN in VASP.", "check_against_measurements": {"summary": "Barriers for holes were compared with 18 photoemission values from three groups, mostly of simple oxides on GaN. A change of insulator within one group's values was 0.63 eV off, against 1.03 eV for predicting no change, but among the metal oxides alone it was hardly better than predicting no change. Barriers for electrons failed the same check (1.6 eV off, no better than no change), and oxynitrides, the interface's own dipole and the other properties are unchecked.", "properties": {"barrier for holes": {"bar": "missed, with an error in a change of 0.63 eV, where 0.5 was allowed and predicting no change gives 1.03", "least_change_taken_as_resolved": "0.65 eV"}}, "failed": {"barrier for electrons": "an error in a change of 1.63 eV, against a bar of 0.50 and 1.60 for predicting no change"}}, "known_limit": "Against 12 measured cases on GaN and SiC, ten of this method's conduction edges were within about 0.8 eV, as often high as low. MgO's was about 3 eV too low, and that of an oxide of Al and Ti 1.5 eV too high. So a change in the barrier for electrons between insulators was no better than predicting none.", "caveats": ["By our own rule, a cell is partly crystallised if its cations' strongest Bragg peak is over half a perfect crystal's. Glassy ones have 0.15 to 0.4 of it, and some lie between.", "The hybrid's gaps of these glasses can miss those of real films by about 2 eV either way. Silica's is 9.9 eV against a measured 8.9 (Afanas'ev and Stesmans, 2000), and MgO's barriers on GaN are 2.3 eV for holes and 0.1 for electrons, against a measured 1.2 and 2.8 (Supardan and colleagues, 2019)."], "quench_ps": 13.8, "partly_crystallised": false, "density_g_cm3": 5.973, "optical_permittivity_zz": 3.918, "gap_ev": {"r2scan": 3.842, "hse06": 4.897, "dielectric_dependent_pbe0": 5.713, "dielectric_dependent_pbe0_with_vibrations": 5.411}, "cations": {"Nb": {"anions_around": 5.5, "median_bond_angstrom": 1.943}, "Ta": {"anions_around": 5.458, "median_bond_angstrom": 1.944}}, "largest_force_left_ev_angstrom": 0.035, "structure_from_learned_potential": {"lattice_angstrom": [[12.034, 0.0, 0.0], [0.0, 12.034, 0.0], [0.0, 0.0, 12.034]], "sites_fractional": [["Ta", 0.6786, 0.1557, 0.9744], ["O", 0.2485, 0.1235, 0.9072], ["Ta", 0.379, 0.0272, 0.2291], ["O", 0.697, 0.0041, 0.9613], ["Nb", 0.8919, 0.4781, 0.7248], ["O", 0.8526, 0.5501, 0.4162], ["O", 0.8365, 0.1664, 0.9439], ["Ta", 0.1469, 0.4809, 0.3816], ["O", 0.7549, 0.3314, 0.4747], ["O", 0.5298, 0.4627, 0.9533], ["Ta", 0.1855, 0.2478, 0.848], ["O", 0.2864, 0.9093, 0.8566], ["O", 0.8352, 0.6036, 0.6634], ["O", 0.8855, 0.961, 0.5489], ["O", 0.5051, 0.1523, 0.9747], ["O", 0.9519, 0.1759, 0.5127], ["O", 0.3187, 0.4737, 0.5896], ["Ta", 0.3813, 0.346, 0.638], ["O", 0.6462, 0.2213, 0.8223], ["O", 0.4472, 0.7832, 0.0344], ["O", 0.8326, 0.6634, 0.2191], ["Ta", 0.9001, 0.5856, 0.0026], ["O", 0.8318, 0.893, 0.8106], ["Nb", 0.7874, 0.8614, 0.9655], ["Nb", 0.6167, 0.3717, 0.8418], ["O", 0.5351, 0.3552, 0.5761], ["Ta", 0.4876, 0.9759, 0.6885], ["O", 0.7063, 0.7312, 0.4041], ["O", 0.6618, 0.5404, 0.5163], ["O", 0.3597, 0.6356, 0.2548], ["O", 0.4178, 0.0949, 0.7602], ["O", 0.0704, 0.9547, 0.4796], ["O", 0.7241, 0.8361, 0.1077], ["O", 0.0251, 0.6708, 0.0592], ["Nb", 0.9613, 0.8672, 0.412], ["O", 0.4697, 0.8204, 0.7199], ["O", 0.6653, 0.1784, 0.1314], ["Ta", 0.4061, 0.4866, 0.2252], ["Ta", 0.3727, 0.4865, 0.9147], ["O", 0.3834, 0.1906, 0.2157], ["O", 0.3702, 0.8663, 0.2444], ["O", 0.5794, 0.7819, 0.2514], ["Ta", 0.4964, 0.7776, 0.8791], ["Ta", 0.0384, 0.8169, 0.1165], ["O", 0.1629, 0.5796, 0.5001], ["Ta", 0.7849, 0.9282, 0.6701], ["O", 0.3049, 0.9496, 0.6237], ["O", 0.8694, 0.3152, 0.7559], ["Ta", 0.4481, 0.7469, 0.1845], ["O", 0.9287, 0.7405, 0.4846], ["O", 0.2954, 0.0469, 0.3674], ["O", 0.7209, 0.4551, 0.2274], ["O", 0.0824, 0.3574, 0.4381], ["O", 0.9343, 0.5047, 0.8775], ["Ta", 0.217, 0.8771, 0.7276], ["O", 0.0376, 0.8275, 0.2772], ["O", 0.2057, 0.7245, 0.6903], ["O", 0.0791, 0.9414, 0.7099], ["O", 0.0401, 0.5387, 0.2904], ["O", 0.6827, 0.3411, 0.9906], ["Ta", 0.5405, 0.2139, 0.2228], ["O", 0.0557, 0.5288, 0.7061], ["O", 0.534, 0.5817, 0.1487], ["O", 0.0713, 0.1624, 0.7391], ["Ta", 0.8768, 0.4998, 0.265], ["Ta", 0.3948, 0.0541, 0.928], ["O", 0.255, 0.2891, 0.7111], ["O", 0.6438, 0.9968, 0.6867], ["O", 0.4278, 0.6347, 0.8722], ["O", 0.9055, 0.3513, 0.3129], ["O", 0.2645, 0.5268, 0.7957], ["Ta", 0.3155, 0.0838, 0.5152], ["O", 0.1712, 0.1125, 0.5633], ["Ta", 0.7414, 0.784, 0.2566], ["Nb", 0.1936, 0.5699, 0.6647], ["O", 0.2744, 0.3534, 0.921], ["Ta", 0.6112, 0.4027, 0.4537], ["O", 0.5127, 0.3648, 0.1606], ["Ta", 0.637, 0.4714, 0.0934], ["O", 0.8872, 0.0786, 0.7143], ["O", 0.4691, 0.0276, 0.542], ["O", 0.5842, 0.2647, 0.358], ["Ta", 0.7783, 0.6517, 0.5156], ["O", 0.0434, 0.2698, 0.9117], ["O", 0.8502, 0.7212, 0.9391], ["Ta", 0.9292, 0.195, 0.8213], ["O", 0.497, 0.9436, 0.8822], ["O", 0.7469, 0.7925, 0.6115], ["O", 0.8302, 0.8983, 0.3191], ["O", 0.9211, 0.4766, 0.115], ["O", 0.7391, 0.5612, 0.0232], ["O", 0.9268, 0.9013, 0.0403], ["O", 0.5, 0.4681, 0.355], ["Nb", 0.9125, 0.3179, 0.4675], ["O", 0.167, 0.865, 0.074], ["O", 0.3532, 0.013, 0.075], ["Ta", 0.0223, 0.0599, 0.6042], ["O", 0.3448, 0.502, 0.0668], ["O", 0.6441, 0.7722, 0.8959], ["O", 0.7184, 0.4569, 0.7727], ["O", 0.5287, 0.0461, 0.2508], ["O", 0.3625, 0.2318, 0.5252], ["O", 0.9331, 0.4137, 0.5861], ["O", 0.2743, 0.4347, 0.2972], ["O", 0.4574, 0.3859, 0.7798]]}, "structure_after_r2scan": {"lattice_angstrom": [[11.827, 0.138, -0.118], [0.138, 12.088, -0.461], [-0.118, -0.461, 11.883]], "sites_fractional": [["Ta", 0.6739, 0.1425, 0.9815], ["O", 0.2565, 0.1745, 0.9118], ["Ta", 0.3698, 0.0413, 0.2281], ["O", 0.6948, 0.9915, 0.9701], ["Nb", 0.848, 0.4795, 0.738], ["O", 0.8823, 0.5247, 0.4308], ["O", 0.8381, 0.1498, 0.9509], ["Ta", 0.1649, 0.4791, 0.3983], ["O", 0.7542, 0.3427, 0.466], ["O", 0.5413, 0.462, 0.9488], ["Ta", 0.1699, 0.2782, 0.8418], ["O", 0.2586, 0.9464, 0.8603], ["O", 0.8529, 0.608, 0.6675], ["O", 0.8818, 0.9617, 0.5424], ["O", 0.4999, 0.1468, 0.9962], ["O", 0.9469, 0.1827, 0.506], ["O", 0.2827, 0.4445, 0.5359], ["Ta", 0.3673, 0.3589, 0.6361], ["O", 0.6318, 0.1968, 0.8296], ["O", 0.4651, 0.7882, 0.0429], ["O", 0.8567, 0.6507, 0.1953], ["Ta", 0.9078, 0.5766, 0.016], ["O", 0.8388, 0.8865, 0.809], ["Nb", 0.7934, 0.8473, 0.9624], ["Nb", 0.6266, 0.3524, 0.8417], ["O", 0.5183, 0.3885, 0.575], ["Ta", 0.4786, 0.9584, 0.6912], ["O", 0.7325, 0.6887, 0.3787], ["O", 0.6753, 0.5497, 0.5247], ["O", 0.3624, 0.6502, 0.2529], ["O", 0.4104, 0.0845, 0.7632], ["O", 0.0696, 0.9655, 0.4701], ["O", 0.7232, 0.8114, 0.098], ["O", 0.0424, 0.659, 0.0551], ["Nb", 0.9655, 0.8636, 0.4107], ["O", 0.4576, 0.806, 0.7218], ["O", 0.673, 0.1824, 0.1393], ["Ta", 0.4062, 0.4993, 0.2188], ["Ta", 0.3852, 0.4883, 0.9008], ["O", 0.3746, 0.2025, 0.2189], ["O", 0.3727, 0.8815, 0.2453], ["O", 0.5878, 0.7968, 0.2692], ["Ta", 0.4963, 0.7775, 0.8813], ["Ta", 0.0497, 0.8083, 0.1151], ["O", 0.1643, 0.61, 0.4954], ["Ta", 0.7885, 0.9305, 0.6721], ["O", 0.296, 0.9376, 0.6238], ["O", 0.8087, 0.3151, 0.7954], ["Ta", 0.4565, 0.7578, 0.1925], ["O", 0.9458, 0.7388, 0.4828], ["O", 0.2896, 0.0603, 0.3705], ["O", 0.7352, 0.4585, 0.229], ["O", 0.0774, 0.3728, 0.4547], ["O", 0.9328, 0.4997, 0.8736], ["Ta", 0.2005, 0.8846, 0.7289], ["O", 0.0476, 0.8213, 0.2762], ["O", 0.2029, 0.7283, 0.7193], ["O", 0.0615, 0.9474, 0.699], ["O", 0.0586, 0.5259, 0.294], ["O", 0.6852, 0.3304, 0.9923], ["Ta", 0.5355, 0.2207, 0.2185], ["O", 0.0891, 0.5189, 0.7022], ["O", 0.5469, 0.59, 0.1543], ["O", 0.0513, 0.1797, 0.7368], ["Ta", 0.8995, 0.4849, 0.2634], ["Ta", 0.3773, 0.063, 0.9311], ["O", 0.2416, 0.2953, 0.7032], ["O", 0.6381, 0.9791, 0.6961], ["O", 0.4149, 0.638, 0.8818], ["O", 0.9161, 0.3393, 0.3054], ["O", 0.3283, 0.5057, 0.7332], ["Ta", 0.3154, 0.0768, 0.5245], ["O", 0.1709, 0.1106, 0.5771], ["Ta", 0.7493, 0.768, 0.247], ["Nb", 0.2048, 0.5783, 0.6503], ["O", 0.2403, 0.4076, 0.9005], ["Ta", 0.6055, 0.4197, 0.4557], ["O", 0.5168, 0.3706, 0.1585], ["Ta", 0.6437, 0.4703, 0.0987], ["O", 0.872, 0.0841, 0.7122], ["O", 0.4648, 0.0005, 0.5424], ["O", 0.5734, 0.2766, 0.3594], ["Ta", 0.8002, 0.6482, 0.5142], ["O", 0.025, 0.2893, 0.9135], ["O", 0.8561, 0.706, 0.9372], ["Ta", 0.9095, 0.2046, 0.831], ["O", 0.4804, 0.9388, 0.8901], ["O", 0.7567, 0.793, 0.5968], ["O", 0.8299, 0.8858, 0.3159], ["O", 0.9394, 0.4572, 0.1086], ["O", 0.7452, 0.5481, 0.0199], ["O", 0.9312, 0.8916, 0.0437], ["O", 0.5081, 0.4901, 0.354], ["Nb", 0.9133, 0.3286, 0.4686], ["O", 0.1798, 0.8525, 0.0754], ["O", 0.3271, 0.0251, 0.0737], ["Ta", 0.0122, 0.071, 0.5992], ["O", 0.3575, 0.5003, 0.0615], ["O", 0.6468, 0.7668, 0.8805], ["O", 0.6877, 0.4707, 0.761], ["O", 0.524, 0.056, 0.2408], ["O", 0.3768, 0.2176, 0.5467], ["O", 0.9164, 0.389, 0.6247], ["O", 0.2839, 0.4398, 0.2922], ["O", 0.4601, 0.3602, 0.7894]]}, "run_times": ["r²SCAN and HSE06 on the channel's crystal in our DFT code (4 atoms): 11 s on 16 vCPUs (Intel Xeon).", "melt, quench and vibrations of the glass with PET-MAD, 6 runs (105 atoms): 1,730 to 3,274 s each on 4 vCPUs (AMD EPYC).", "r²SCAN relaxation of the glass in our DFT code, 6 runs (105 atoms): 394 to 1,027 s each on 16 vCPUs (Intel Xeon).", "levels of the glass in our DFT code, once with HSE06 and twice with dielectric-dependent PBE0, 6 runs (105 atoms): 296 to 383 s each on 16 vCPUs (AMD EPYC).", "melt and quench of the insulator on the channel with PET-MAD, 10 runs (282 atoms): 1,090 to 1,834 s each on 16 vCPUs (AMD EPYC, Intel Xeon).", "r²SCAN relaxation of the stack in our DFT code, 10 runs (372 atoms): 410 to 1,244 s each on 16 vCPUs (AMD EPYC, Intel Xeon)."]}